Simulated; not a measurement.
{"formula": "ZrCo2Pt", "space_group": "P4/mmm", "property": "a calculation that gave no result", "of": {"calculation": "magnetocrystalline anisotropy", "settings": {"functional": "r2SCAN", "self-consistent": false}}, "method": {"name": "magnetocrystalline anisotropy, for the crystal as relaxed in r²SCAN", "program": "dft"}, "notes": ["The remaining notes are on the crystal's structure and ground state.", "r²SCAN puts the magnetic metals Cr, Fe and Co too low in energy beside many of their compounds, so one that has been made can seem unstable, most of all where that element is among its competing phases.", "r²SCAN can give a metal moments that are too large, or that the real one lacks, and can choose the wrong order."], "structure": {"cell": {"a": 3.844, "c": 3.86}, "sites": [["Zr", "1a", 0, 0, 0], ["Co", "2e", 0, 0.5, 0.5], ["Pt", "1c", 0.5, 0.5, 0]], "relaxed_in": "r²SCAN", "starting_structure": "a calculated one from the Alexandria database"}, "ground_state": {"method": "r²SCAN", "program": "dft", "energy_above_hull_meV_per_atom": 151, "magnetic_order": "ferromagnetic"}, "notes_on_the_results": {"notes": ["The anisotropy is not settled, since the finest k-mesh gives K = 0.26 MJ/m³, but only to within about 0.64. Spin–orbit coupling is added to the collinear state by second variation. In r²SCAN the spin moments within atomic spheres are Zr −0.31, Co 1.31, Pt −0.04 μB. The net spin moment gives μ₀M = 0.37 T. The magnetic atoms are taken to be those of Co. The finest k-mesh has 18,522 points, with 45 empty bands and a smearing of 0.1 eV."]}, "run_times": {"this_calculation": ["r²SCAN single point with force-theorem magnetic anisotropy, 2 runs (4 atoms, 686 k-points, spin-polarised): 69 s and 3.2 min (5,488-point k-mesh for the non-self-consistent bands) on 4 vCPUs (Intel Xeon).", "r²SCAN single point with force-theorem magnetic anisotropy (4 atoms, 686 k-points, 18,522-point k-mesh for the non-self-consistent bands, spin-polarised): 84 s on 16 vCPUs (Intel Xeon).", "pymatgen, Ewald sums of magnetic dipoles: 1 s on 4 vCPUs (AMD EPYC).", "Together these used 40 vCPU-minutes."]}}